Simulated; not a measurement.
{"film": "amorphous In–Ga oxide (In:Ga = 3:1)", "defect": "one added H", "method": "Plane-wave PAW DFT in VASP 6.6.1, with the potentials In_d, Ga_d_GW, Zn, O and H, at 450 eV, in a periodic amorphous cell of about 72 metal atoms, made self-consistent at the one k-point (¼, ¼, ¼). Each run begins with a rough one in PBEsol, which in a charged cell gives a BRMIX warning, as it starts from neutral atoms. Every run is a single point at a structure that r²SCAN relaxed in our DFT code, in a cell that a learned potential had quenched. A defect's structure is a minimum from a search about one site. It needn't be the lowest there, nor its charge the stable one. The cell has one defect for about 100 O, and a uniform background cancels any charge. Its O are matched to the perfect film's by the least movement, which also names any vacant site, and a distance from the defect is from the nearest of that site and its H. r²SCAN and LAK are meta-GGAs, and HSE06 is a screened hybrid. A quadrupole coupling, as NMR sees it, is C_Q = eQV_zz/h, where V_zz is the largest principal value in size of the electric field gradient at the nucleus, with the atoms at rest and no spin. η is that tensor's asymmetry, from 0 to 1, and near 1 the sign of C_Q means little. Q is 2.85783 for ²H, −25.58 for ¹⁷O, 772 for ¹¹⁵In, 107 for ⁷¹Ga and 122 for ⁶⁷Zn, in mb (Pyykkö, Mol. Phys. 116, 1328, 2018), the last good to 8%. The cores are frozen, so their polarisation is left out. The atoms described are any H, any hydroxyl's O, the nearest metal to any H on metal and, where electrons are trapped, the nearby metal or pair of metals whose spheres gain most s electrons in r²SCAN. Beside an H, those must also match the metals that hold the electrons in our DFT code. If that leaves no O or no metal, the most changed one is added, which is that within 4 Å whose 1s level the defect moves most, up or down. In, Ga and Zn count as bonded to O within 2.65, 2.35 and 2.5 Å, and to H within 2.45, 2.2 and 2.25, and H to O within 1.3.", "film's_making": "The film is modelled by 8 cubic, periodic and stoichiometric cells of 180 atoms, with no surface and no hydrogen of their own. A learned potential cooled each from a melt, at 10 K/ps from 1,900 to 700 K, at no pressure. r²SCAN relaxed the cells to zero pressure, though a cube keeps a shear stress of about 1 GPa, and aged them: it put a vacancy (neutral, and +2) or a proton at each O, or a hydride beside each metal atom, relaxed, undid that and relaxed again, and kept any form that was over 0.04 eV lower with no O–O or metal–metal bond. A wider search can still find lower ones. A sputtered or ALD film isn't made so, and its structure may differ.", "known_errors": "Against PySCF's r²SCAN with all electrons in 11 small molecules, the gradients at In, Ga and Zn were on average 10 to 12% too small with the usual potentials, and 2 to 4% with semicore ones, which free the next s and p shells. With either they were about 4% too small at O, and 3% too large at H. In four cells of amorphous InGaZnO₄, semicore potentials raised In's by 10%, Ga's by 9% and Zn's by 4%. No value here is corrected for that. In five defects' cells with the usual potentials, a cutoff of 600 eV or four k-points moved an element's in r²SCAN by under 1% on average. No larger cell was tried, and no second code has repeated a film.", "lab_check": "Against seven measured couplings of Zn, Ga and O in crystalline oxides and hydroxides, r²SCAN's median miss was 20%, which misses our bar of 15%, LAK's 20% and HSE06's 18%. r²SCAN's were 20 to 26% too small at three Ga, 43% at the one Zn, and up to 17% too large at three O. With semicore potentials, which we tried afterwards, its median miss was 18%. We found none at In or H, or in a film.", "series": "Quadrupole couplings: added H atoms in amorphous In–Ga oxide (In:Ga = 3:1)", "cell": {"name": "cell 5, site 89", "atoms_with_no_defect": "In54 Ga18 O108", "side_Å": 13.21, "film's_density_g/cm³": 6.51}, "charge": "−1", "hydrogen_is": "H on metal", "atoms_within_4_Å_of_the_defect_or_described_below,_by_their_numbers_in_this_cell,_xyz_in_Å": "H 180: 0.00 0.00 0.00; In 23: 0.84 1.48 0.58; In 10: -1.33 -1.09 0.76; O 123: -0.59 2.27 -0.89; O 79: 0.36 -1.26 2.16; O 168: 0.73 -0.29 -2.44; O 135: -0.08 -2.60 -0.44; O 140: -2.30 -0.77 -1.14; O 125: 2.80 -0.79 -0.31; In 8: 1.68 -2.35 0.70; In 40: -0.52 -1.95 -2.35; In 44: -1.99 1.08 -2.15; O 148: 2.23 0.98 2.09; O 95: 2.18 2.16 -0.96; O 112: -0.22 2.50 2.03; O 89: -2.45 0.19 2.11; In 45: 2.75 0.32 -2.17; Ga 70: 1.60 -0.45 3.32; O 85: -2.04 -2.65 1.85; O 144: -3.27 2.14 -0.58; In 36: 0.77 3.03 -2.42", "about_this_form": ["This form came from a search for H on metal, which usually isn't the lowest at this charge: in r²SCAN a hydroxyl beside a metal–metal bond is often lower."], "nuclei": [{"nucleus": "²H of atom 180", "is": "an H on metal", "neighbours_(and_how_many_O_each_metal_has)": "In at 1.79 Å (4 O), In at 1.88 Å (5 O); nearest O at 2.51 and 2.52 Å", "C_Q_MHz": {"r²SCAN": 0.074, "LAK": 0.077, "HSE06": 0.076}, "η": {"r²SCAN": 0.15, "LAK": 0.15, "HSE06": 0.16}}, {"nucleus": "¹⁷O of atom 79", "is": "the most changed O within 4 Å", "neighbours_(and_how_many_O_each_metal_has)": "Ga at 1.88 Å (6 O), In at 2.20 Å (5 O), In at 2.25 Å (6 O), In at 2.26 Å (6 O)", "from_the_defect_Å": 2.52, "in_the_perfect_film": "Ga at 2.10 Å (6 O), In at 2.12 Å (5 O), In at 2.19 Å (5 O), In at 2.28 Å (6 O)", "moved_from_there_Å": 0.96, "in_the_perfect_film_in_r²SCAN": {"C_Q_MHz": -3.24, "η": 0.99}, "C_Q_MHz": {"r²SCAN": -3.04, "LAK": -2.89, "HSE06": -3.13}, "η": {"r²SCAN": 0.67, "LAK": 0.69, "HSE06": 0.67}}, {"nucleus": "¹¹⁵In of atom 23", "is": "the nearest metal to an H on metal", "neighbours": "O at 2.07, 2.11, 2.16 and 2.20 Å; H at 1.79 Å; nearest metal In at 3.36 Å", "from_the_defect_Å": 1.79, "in_the_perfect_film": "O at 2.08, 2.12, 2.15, 2.17 and 2.19 Å; nearest metal Ga at 3.23 Å", "moved_from_there_Å": 0.17, "in_the_perfect_film_in_r²SCAN": {"C_Q_MHz": 214, "η": 0.6}, "C_Q_MHz": {"r²SCAN": -133, "LAK": -132, "HSE06": -139}, "η": {"r²SCAN": 0.72, "LAK": 0.68, "HSE06": 0.72}}], "other_atoms_within_4_Å": {"columns": "the atom (and its neighbours), its distance from the defect in Å, C_Q in MHz in the perfect film in r²SCAN, the same here in r²SCAN, LAK and HSE06, and η here in r²SCAN", "rows": ["In 10 (5 O and 1 H, was 5 O) 1.88 -147 -237 -237 -247 0.21", "O 123 (In4) 2.51 1.82 1.96 1.88 2.04 0.39", "O 168 (In3) 2.56 3.04 2.83 2.53 3.07 0.89", "O 135 (In4) 2.64 -1.61 -2.43 -2.26 -2.59 0.50", "O 140 (In4) 2.68 3.20 2.79 2.60 2.95 0.58", "O 125 (In4) 2.93 -1.84 -1.91 -1.83 -1.96 0.66", "In 8 (6 O) 2.97 -180 208 207 218 0.83", "In 40 (6 O) 3.09 308 304 303 320 0.15", "In 44 (6 O) 3.12 -176 -167 -165 -176 0.77", "O 148 (In2Ga, was In3Ga) 3.21 1.20 3.04 2.80 3.17 0.43", "O 95 (In3Ga) 3.21 1.76 1.51 1.43 1.57 0.80", "O 112 (In3) 3.23 4.00 5.18 4.88 5.42 0.01", "O 89 (In4) 3.24 -1.70 -1.57 -1.55 -1.59 0.87", "In 45 (6 O) 3.52 151 -152 -151 -162 0.91", "Ga 70 (6 O) 3.71 13.5 -27.2 -27.7 -28.1 0.39", "O 85 (In3) 3.82 4.71 4.38 4.11 4.57 0.18", "O 144 (In4) 3.95 -1.51 -1.30 -1.26 -1.34 0.83", "In 36 (6 O) 3.96 113 145 143 151 0.37"]}, "run_times": ["r²SCAN ground state, with core levels and field gradients, in VASP, 2 runs (180 to 181 atoms): 562 to 784 s each on 16 vCPUs (AMD EPYC).", "LAK ground state, with core levels and field gradients, in VASP (181 atoms): 817 s on 16 vCPUs (AMD EPYC).", "HSE06 ground state, with core levels and field gradients, in VASP (181 atoms): 3,087 s on 16 vCPUs (Intel Xeon)."]}